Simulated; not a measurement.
{"formula": "LaRhO3", "space_group": "Pnma", "property": "point defect", "of": {"defect": "C on O's site", "site": ["O", "4c", 0.4759, 0.25, 0.5966]}, "method": {"name": "HSE06 supercell at one k-point, with the atoms held where r²SCAN left them after a search in PBEsol, and corrected for its size", "program": "VASP 6.6.1, with our DFT code for the band gap and the permittivities, and pydefect 0.10.1 for the correction", "known_error": "Only two deep acceptors' levels were checked, which were 0.06 and 0.13 eV deeper than measured."}, "notes": ["Each charge's spin was chosen at a k-point that splits degenerate levels, and in PBEsol unless another came close there, so a higher one may be the true one. Only the nearest neighbours are listed, so longer bonds may be left out."], "caution": "Some of these results are doubtful; see the notes after them.", "values": {"host_band_gap_eV": 2.13, "stable_charges": [1, 0, -1], "further_charges_may_be_stable": true, "transition_levels": [{"charges": "+1/0", "above_valence_band_eV": 1.1, "below_conduction_band_eV": 1.04}, {"charges": "0/-1", "above_valence_band_eV": 1.74, "below_conduction_band_eV": 0.39}]}, "structure": {"cell": {"a": 5.751, "b": 7.904, "c": 5.516}, "sites": [["La", "4c", 0.0616, 0.25, 0.4843], ["Rh", "4a", 0, 0, 0], ["O", "4c", 0.4759, 0.25, 0.5966], ["O", "8d", 0.2004, 0.5493, 0.6951]], "relaxed_in": "r²SCAN", "starting_structure": "a measured one from the Crystallography Open Database"}, "ground_state": {"method": "r²SCAN", "program": "our DFT code", "energy_above_hull_meV_per_atom": 0, "magnetic_order": "none"}, "notes_on_the_results": {"notes": ["Charges from +2 to −2 were calculated, in a supercell of 80 atoms whose images lie 11.0 Å apart. There, at one mean-value k-point, away from Γ, VASP relaxed 18 defect structures with PBEsol, and then, with r²SCAN, the best at each charge that the defect held. A relaxation stops, often at its first step in the second functional, once it is predicted to gain under 4 meV more in the first or 8 meV in the second, and that gain is counted. One that runs out of steps may have up to 50 meV left. The size correction (after Kumagai and Oba) uses a static permittivity of 21 to 22 by axis. Of two sites it is on the one that is lowest at a charge of −2, by 0.12 eV in PBEsol. Its other charges were started only there, and on another site its levels may differ.", "VASP then ran HSE06 on five of the defect's structures and on the perfect cell, with the atoms held. Those are the states that were stable in r²SCAN or might become so, and the hybrid hasn't tested any other charge. The valence-band top is the perfect cell's highest level, moved by r²SCAN's step from its k-point to the true top, and the gap of 2.1 eV is HSE06's by our DFT code.", "A charge of +2 isn't counted, since its last carriers may belong to the host, and stay near the defect only in so small a cell. But it may be a real state of the defect.", "A charge of −2 isn't counted, since in r²SCAN the last carrier at −2 lies on the host, and is repelled by the defect.", "As the Fermi level rises through the gap, the defect's charge seems to go from +2 to +1, then 0, then −1, then −2. (+2/+1) isn't settled, and came out 0.40 eV above the valence-band top and 1.73 eV below the conduction-band bottom. (+1/0) lies 1.10 eV above the valence-band top and 1.04 eV below the conduction-band bottom. (0/−1) lies 1.74 eV above the valence-band top and 0.39 eV below the conduction-band bottom. (−1/−2) isn't settled, and came out 1.97 eV above the valence-band top and 0.16 eV below the conduction-band bottom.", "Counting from the valence-band top, the study from r²SCAN's energies, in the same gap, has (+1/0) at 1.24 eV; (0/−1) at 1.70 eV; (−1/−2) at 1.85 eV. Not all of that study's levels are settled.", "At a charge of −2, with two unpaired electrons and 62% of the atoms' spin on two Rh, it has 2 Rh at 1.81 Å and 2 La at 2.53 to 2.69 Å, where O had 2 Rh at 2.05 Å and 2 La at 2.36 to 2.46 Å. At a charge of −1, with one unpaired electron and 61% of the atoms' spin on one Rh, it has 2 Rh at 1.80 to 1.85 Å and 2 La at 2.53 to 2.69 Å, where O had 2 Rh at 2.05 Å and 2 La at 2.36 to 2.46 Å. At a charge of 0, it has 2 Rh at 1.84 Å and 2 La at 2.54 to 2.68 Å, where O had 2 Rh at 2.05 Å and 2 La at 2.36 to 2.46 Å. At a charge of +1, with one unpaired electron and 72% of the atoms' spin on one C and two Rh, it has 2 Rh at 1.82 Å and 1 La at 2.65 Å, where O had 2 Rh at 2.05 Å and 2 La at 2.36 to 2.46 Å (of which 1 La is now 2.74 Å away). At a charge of +2, it has 2 Rh at 1.79 Å, where O had 2 Rh at 2.05 Å and 2 La at 2.36 to 2.46 Å (of which 2 La are now 2.80 Å away), and lies 0.3 Å off the site.", "This method has missed carriers that trap themselves on low-spin Co in its oxides, so it may miss one on Rh here, and a level near a band edge may in truth be deeper. That near the conduction-band bottom, and at so high a charge, (−1/−2) may not lie in the gap at all, given the error of the correction for the cell's size.", "In r²SCAN another spin lay about as low at a charge of −1. The hybrid wasn't run with that spin, so such a charge may be more stable than it seems here.", "The remaining notes are on the crystal's structure and ground state.", "Learned potentials relaxed some other structures of this formula and put them higher, and DFT didn't calculate them, so one may still be lower.", "In our tests on compounds of Rh, Ir, Pd, Pt or Au with oxygen or a halogen, so narrow a gap in r²SCAN was typically 45 to 65% narrower than HSE06's, which may itself be too wide."]}, "run_times": {"this_property": ["Our DFT code, r²SCAN single point (20 atoms, 36 k-points): 9 s on 4 vCPUs (AMD EPYC).", "Our DFT code, HSE06 single point with band energies (20 atoms, 64 k-points, bands at 1 k-point): 3.4 min on 16 vCPUs (AMD EPYC).", "Our DFT code, r²SCAN single point with band energies (20 atoms, 90 k-points, bands at 4 k-points): 16 s on 4 vCPUs (AMD EPYC).", "Our DFT code, r²SCAN DFPT Γ-point phonons, permittivity and Born charges with their ground state (20 atoms, 96 k-points, further k-points of its own for the field's response): 2.0 min on 16 vCPUs (AMD EPYC).", "pydefect, finite-size charge corrections, 23 runs: 2 to 3 s each on 4 vCPUs (AMD EPYC), summing to 61 s.", "Its runs, timed or not, include those on the perfect crystal, and the semilocal search for the defect's structures."]}}